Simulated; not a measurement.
{"formula": "NiIrGe2", "space_group": "P2_1/m", "property": "electric field gradients and quadrupole couplings", "method": {"name": "r²SCAN", "program": "our DFT code", "known_error": "These runs use's own PAW data, which differ from the ground state's."}, "notes": ["The gradients are for atoms at rest. Vzz is the tensor's principal value of largest size. A coupling is the size of eQVzz/h, for the isotope's tabulated quadrupole moment Q (Stone, IAEA, INDC(NDS)-0833, 2021). A site's number counts its element's sites in the structure's order.", "Spin–orbit coupling is left out, which can move the gradients at and beside Ir. In our tests it moved some heavy elements' by next to nothing, and Bi's in Bi₂Se₃ by over half."], "caution": "Some of these results are doubtful; see the notes after them.", "values": {"sites": {"Ni": {"Vzz_1e21_V_per_m2": -3.33, "asymmetry": 0.42, "isotope": "61Ni", "quadrupole_coupling_size_MHz": 13.0, "highest_NQR_line_MHz": 6.71}, "Ir": {"Vzz_1e21_V_per_m2": 16.4, "asymmetry": 0.26, "Vzz_axis": "along b", "isotope": "191Ir", "quadrupole_coupling_size_MHz": 323, "highest_NQR_line_MHz": 163}, "Ge1": {"Vzz_1e21_V_per_m2": 7.33, "asymmetry": 0.78, "isotope": "73Ge", "quadrupole_coupling_size_MHz": 34.8, "highest_NQR_line_MHz": 5.49}, "Ge2": {"Vzz_1e21_V_per_m2": -6.97, "asymmetry": 0.91, "isotope": "73Ge", "quadrupole_coupling_size_MHz": 33.0, "highest_NQR_line_MHz": 5.12}}}, "structure": {"cell": {"a": 5.283, "b": 3.599, "c": 6.16, "beta": 90.11}, "sites": [["Ni", "2e", 0.0054, 0.25, 0.2109], ["Ir", "2e", 0.5004, 0.25, 0.2971], ["Ge", "2e", 0.1885, 0.25, 0.5898], ["Ge", "2e", 0.6993, 0.25, 0.922]], "relaxed_in": "r²SCAN", "starting_structure": "a calculated one from the Open Quantum Materials Database"}, "ground_state": {"method": "r²SCAN", "program": "our DFT code", "energy_above_hull_meV_per_atom": 15, "magnetic_order": "none"}, "notes_on_the_results": {"notes": ["By Löwdin's projections in our DFT code, Ir's d orbitals hold 8.10 electrons, and dxy + dx²−y² − (dxz + dyz)/2 − dz² is −0.08, with z along the axis of Vzz. These counts move charge from anions to cations, so they compare only between sites with like neighbours, and to about 0.03 electron. A positive imbalance makes Vzz more positive, but uneven p orbitals, which aren't counted, often outweigh it.", "The gradient at Ir is less sure than the known error says.", "The gradient at Ni is less sure than the known error says. In our repeats of gradients over 0.3 × 10²¹ V/m² that passed our other checks, our DFT code's and VASP's sizes differed by over a quarter at 17 of 48 sites of Ni, against 4% of the sites of most other elements.", "At Ni, Ge1 and Ge2, a coarser mesh of k-points may change the gradient by up to a quarter, or by 0.04 × 10²¹ V/m² where it is small.", "Where the asymmetry is near 1, Vzz's sign and axis say little.", "The remaining notes are on the crystal's structure and ground state.", "The crystal lies 15 meV per atom above another structure of this formula, one from OQMD in space group Pmn2_1."]}, "run_times": {"this_property": ["Our DFT code, r²SCAN single point with electric field gradients (8 atoms, 3,366 k-points): 31 s on 16 vCPUs (Intel Xeon).", "Our DFT code, r²SCAN single point with electric field gradients on a coarser k-mesh as a check (8 atoms, 1,512 k-points): 1.9 min on 4 vCPUs (Intel Xeon).", "Our DFT code, r²SCAN single point (8 atoms, 720 k-points): 20 s on 16 vCPUs (AMD EPYC).", "Together these used 21 vCPU-minutes."]}}